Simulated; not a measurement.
{"property": "binding of a point defect to a dislocation", "host": "C", "host_structure": "diamond-cubic", "dislocation": "Lomer edge dislocation", "burgers_vector": "1/2⟨110⟩, 2.52 Å long", "line": "⟨110⟩", "glide_plane": "{001}", "form": "5/7 ring (rings as seen along the line)", "defect": "interstitial He", "series": ["Interstitials at the Lomer edge dislocation in diamond, by defect", "Interstitial He at the dislocations of diamond, by dislocation", "Interstitial He at the Lomer edge dislocation in diamond-cubic elements, by host"], "definition": "The defect's energy in the perfect crystal less that at its best place found at the core, each over the same cell without it, so that a positive value means attraction. The defect is defined by the atoms added and removed, and may take any shape. The main value has the Fermi level at the middle of each method's own gap, and on each side the charge that HSE06 makes stable there, among those found. The cores' own bands keep their filling.", "cell": "A periodic cell of 560 atoms, 10.1 Å long along the line, has two straight dislocations of opposite sign. Each lies 12 Å from the nearest other, and the cell was strained to cancel its mean stress, except along the line. One dislocation takes the defect.", "method": "Plane-wave PAW DFT in our DFT code, at 0 K, with no vibrations or spin–orbit coupling. Every run has a cutoff of 330 eV (the middle of its fade, and below the program's default for many elements) and Gaussian smearing of 0.01 eV. r²SCAN relaxed the structures, at its own lattice. The values in HSE06 and a dielectric-dependent r²SCAN hybrid (17.3% exact exchange, which is 1/ε∞ in r²SCAN) are single points on those. Each supercell's energy follows our DFT code's search for lower electronic states, magnetic ones included. The reference is a perfect supercell of 576 atoms with the same length along the line. Forces are under 0.02 eV/Å, at the k-point (¼, ¼, ¼). Charged cells have Kumagai and Oba's correction, with r²SCAN's static permittivity (a mean of 5.8), and the two cells are aligned by the potential at the atoms farthest from the cores. A charge counts only where our own test finds its carriers bound to the defect, and not spread through the cell or along a core. A carrier that only a hybrid's own relaxation would trap is missed.", "search": "At the core the learned potential PET-MAD made 91 relaxations, from unlike hollows and other places and from random leaps. At each charge of the main search another learned potential relaxed 71 starts. DFT relaxed 7 structures: the lowest of those, and at other charges its own lowest. The perfect crystal was searched likewise, with 1 in DFT.", "known_errors": "This kind of calculation missed its small check against measurements. In Si, r²SCAN binds neutral O 44% and neutral B 90% more strongly than measured, and neutral Au 53% more weakly, though measurements average over sites. A weaker check of sites, mostly against images of nitride alloys, passed with 9 of 10: in eight cases in GaN, AlN and diamond (four from one experiment) r²SCAN puts the solute on the observed side of the core, as its size alone would, and in GaN it picks the dislocation that gathers more Al, but not the one that gathers more Mg. Binding energies in other hosts, and the charge levels, are unchecked. In 15 repeats, a cell with 1.8 times the atoms changed r²SCAN's binding by 0.025 eV (3%) on average, and by up to 0.08 eV (20%) for a charged dopant in GaAs. In 5, a longer line changed it by 0.016 eV (1%) on average. In 29 random cases, two searches from different seeds, one twice as wide and neither with exchanges of atoms, gave main values within 0.05 eV in 25. For a vacancy and an interstitial in SiC they differed by 0.6 and 0.7 eV (19 and 66%). In 6 cases the energy at some charge differed by over 0.1 eV, so the other charges and the levels are less sure. On 67 bindings in 14 semiconductors, r²SCAN in VASP differed by 0.024 eV (2%) on average, and at most by 0.18 eV (43%), for Cu in InP. That leaves out five in which VASP ended in another spin state, and those in which it gave no value. In 58 tests of r²SCAN, PBEsol and RPBE on small cells, these settings gave forces within 0.5% of those at 600 eV with the default cores.", "doubts": ["Some of these results are doubtful; see the notes after them."], "charge": {"at_the_core": 0, "in_the_perfect_crystal": 0}, "binding_energy_eV": {"r²SCAN": 3.51, "HSE06": 3.42, "dielectric-dependent r²SCAN hybrid": 3.51}, "agreement": "All find attraction. They span 0.09 eV, or 3% of their mean size.", "by_charge": {"+2": {"r²SCAN at the core": "leaves holes in a band", "r²SCAN in the perfect crystal": "not calculated"}, "0": {"r²SCAN at the core": "13 C at 1.87–2.20 Å, 0.0 μB", "r²SCAN in the perfect crystal": "10 C at 1.60–1.82 Å, 0.0 μB", "binding_eV": {"r²SCAN": 3.51, "HSE06": 3.42}}, "−1": {"r²SCAN at the core": "13 C at 1.90–2.26 Å, 1.0 μB", "r²SCAN in the perfect crystal": "not calculated"}, "−2": {"r²SCAN at the core": "11 C at 1.86–2.15 Å, 2.0 μB, but not stable while the clean core is neutral, so the core itself may hold these carriers", "r²SCAN in the perfect crystal": "not calculated"}}, "charge_levels": {"about": "Transitions between the charges that count, in eV above the perfect crystal's valence edge, so with no shallow, hydrogen-like ones. HSE06 has only the charges that r²SCAN makes stable in or near its gap, at the core or in the crystal. The core's are given only within the window in which the clean core stays neutral, as judged by the clean array's bands and by opening a bond to trap two carriers.", "r²SCAN": {"crystal's_gap": 4.38, "in_the_perfect_crystal": "none found", "window": [0.05, 3.5], "at_the_core": {"0/−1": 3.33}, "binding_eV_with_the_Fermi_level_at_the_window's_ends": [3.51, 3.67]}, "HSE06": {"crystal's_gap": 5.29, "in_the_perfect_crystal": "none found", "window": [0.03, 4.49], "at_the_core": {"0/−1": 4.01}, "binding_eV_with_the_Fermi_level_at_the_window's_ends": [3.42, 3.9]}}, "by_place": {"about": "r²SCAN's binding at each unlike place that it relaxed, with the charge 0 there and in the perfect crystal. ", "columns": ["x from the core's middle (Å)", "y", "the clean site's volume (% over the crystal's)", "nearest atoms", "binding (eV)"], "rows": [[0.0, 0.3, 7.5, "13 C at 1.87–2.20 Å", 3.51], [0.0, -0.3, 13.7, "11 C at 1.80–2.15 Å", 3.37]]}, "structures_in_r²SCAN": {"about": "Of the main states. Atoms are given in Å from the guest, with z along the line, and at the core y normal to {001}. The crystal's nearest neighbours are 1.54 Å apart. An interstitial's clean site is the six nearest atoms of the clean cell. A Löwdin charge depends on its basis, and suits only a comparison of the two places.", "clean_core": {"period_ang": 2.52, "in_5.03_ang_of_line": {"rings_of_3_4_5_or_7_atoms": {"5": 4, "7": 4}, "atoms_without_their_four_usual_neighbours": {}}, "shortest_and_longest_bonds_ang": {"C–C": [1.44, 1.79]}, "least_and_greatest_bond_angle_deg": [98, 129]}, "at_the_core": {"ang_from_the_core's_middle": 0.3, "side": "level with its middle", "clean_site's_Voronoi_volume_percent_over_the_crystal's": 7.5, "electron's_potential_energy_at_the_clean_site_over_the_far_atoms'_eV": 0.02, "nearest_atoms": "13 C at 1.87–2.20 Å", "host_atoms_that_moved_over_0.3_bonds": 0, "Lowdin_charge_e": 0.07, "moment_added_to_the_cell_muB": 0.0, "atoms": ["He 0.00 0.00 0.00", "C 1.60 -0.98 0.00", "C -1.60 -0.98 0.00", "C 0.81 1.10 1.28", "C -0.81 1.10 1.28", "C 0.81 1.10 -1.28", "C -0.81 1.10 -1.28", "C 0.00 -1.93 0.00", "C 1.73 -0.08 1.27", "C 1.73 -0.08 -1.27", "C -1.73 -0.08 1.27", "C -1.73 -0.08 -1.27", "C 1.09 1.91 0.00", "C -1.09 1.91 0.00"]}, "in_the_perfect_crystal": {"nearest_atoms": "10 C at 1.60–1.82 Å", "host_atoms_that_moved_over_0.3_bonds": 0, "Lowdin_charge_e": 0.12, "moment_added_to_the_cell_muB": 0.0, "relaxation_volume_from_the_cell's_pressure_ang3": 4.3, "atoms": ["He 0.00 0.00 0.00", "C 0.75 -0.53 -1.30", "C 0.00 1.60 0.00", "C 0.75 -0.53 1.31", "C -1.51 -0.53 0.00", "C 0.74 1.05 -1.29", "C -0.74 -1.05 -1.29", "C -1.49 1.05 0.00", "C 0.74 1.05 1.29", "C -0.74 -1.05 1.29", "C 1.49 -1.05 0.00"]}}, "notes_on_the_results": {"doubts": ["So whatever happens over about 5 Å from a core may owe more to the cell than to a lone dislocation."]}, "run_times": ["r²SCAN relaxation of the host alone in the dipole's cell, with a search for lower electronic states, in our DFT code (560 atoms): 339 s on 8 vCPUs (AMD EPYC).", "a search of a defect's sites and shapes, with the learned potential PET-MAD, 2 runs (560 to 576 atoms): 450 to 719 s each on 16 vCPUs (AMD EPYC).", "r²SCAN relaxation of the defect in the dipole's cell, with a search for lower electronic states, in our DFT code, 7 runs (561 atoms): 14 to 63 s each on one H100.", "relaxations with a learned potential, and not DFT, 7 runs (561 to 577 atoms): 13 to 29 s each on one shared H100.", "HSE06 single point of the defect in the dipole's cell, with a search for lower electronic states, in our DFT code, 3 runs (561 atoms): 22 to 27 s each on one H100.", "HSE06 single point of the host alone in the dipole's cell, with a search for lower electronic states, in our DFT code (560 atoms): 21 s on one H200.", "r²SCAN relaxation of carriers that the clean core traps, in the dipole's cell, with a search for lower electronic states, in our DFT code, 2 runs (560 atoms): 445 to 2,390 s each on 8 vCPUs (AMD EPYC).", "dielectric-dependent r²SCAN hybrid single point of the defect in the dipole's cell, with a search for lower electronic states, in our DFT code (561 atoms): 27 s on one H100.", "dielectric-dependent r²SCAN hybrid single point of the host alone in the dipole's cell, with a search for lower electronic states, in our DFT code (560 atoms): 33 s on one H200.", "r²SCAN relaxation of the host alone in the perfect supercell, with a search for lower electronic states, in our DFT code (576 atoms): 261 s on 8 vCPUs (AMD EPYC).", "r²SCAN relaxation of the defect in the perfect supercell, with a search for lower electronic states, in our DFT code (577 atoms): 291 s on 8 vCPUs (AMD EPYC).", "HSE06 single point of the defect in the perfect supercell, with a search for lower electronic states, in our DFT code (577 atoms): 21 s on one H200.", "HSE06 single point of the host alone in the perfect supercell, with a search for lower electronic states, in our DFT code (576 atoms): 25 s on one H200.", "dielectric-dependent r²SCAN hybrid single point of the defect in the perfect supercell, with a search for lower electronic states, in our DFT code (577 atoms): 29 s on one H200.", "dielectric-dependent r²SCAN hybrid single point of the host alone in the perfect supercell, with a search for lower electronic states, in our DFT code (576 atoms): 42 s on one H200."]}